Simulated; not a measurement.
{"formula": "Zr4PN2S", "space_group": "P-6m2", "property": "orbital make-up of the electronic states", "method": {"name": "r²SCAN, with Löwdin's projections of the states", "program": "our DFT code", "known_error": "In our tests on 61 crystals, our DFT code and VASP agreed within 0.05 eV on a centre and 1 point on a share nine times in ten, but another choice of orbitals often changes a share by 10 to 60% of itself, and typically moves a centre by 0.1 eV, or by 0.3 for an early metal's d and 0.7 for a metal's p."}, "notes": ["Our DFT code projects the states on free atoms' orbitals, made orthogonal by Löwdin's method, and our own script averages over energy, so counts and shares are approximate.", "A shell's centre is the mean energy of the middle 80% of its filled states, over all its element's atoms, and its marks are the means around their 10% and 90% points. Its count includes its share of the bonds, so a formally empty shell has one too.", "What a shell has below the lowest energy that is counted, as in the 2s bands of N, O and F, is left out, so its count can be short.", "Energies are from the Fermi level, and states are counted down to −12 eV. A shell may have gaps between its marks, so its centre is a mean and needn't be a level. Weight in a distant band can pull a mark far out, and the centre too.", "Densities of states are of both spins, and are converged to about 5%, except beside narrow peaks and in dips. Those at the Fermi level are averaged over about 0.1 eV, so beside a steep edge they take in its tail.", "The rest of the states lies in shells that aren't named, such as most elements' outer s, or in no orbital, as between the atoms. Most metals' empty p shells aren't projected on, so their neighbours' counts and shares take in part of that weight."], "values": {"filled_shells": {"Zr 4d": {"electrons_per_atom": 2.8, "centre_eV": -3.61, "lower_mark_eV": -6.7, "upper_mark_eV": -0.7}, "P 3p": {"electrons_per_atom": 3.8, "centre_eV": -3.57, "lower_mark_eV": -5.6, "upper_mark_eV": -1.6}, "N 2p": {"electrons_per_atom": 4.1, "centre_eV": -5.46, "lower_mark_eV": -6.5, "upper_mark_eV": -4.3}, "S 3p": {"electrons_per_atom": 4.6, "centre_eV": -5.65, "lower_mark_eV": -7.3, "upper_mark_eV": -3.9}}, "states_at_the_fermi_level_per_eV_per_atom": 0.4, "mean_states_per_eV_per_atom_in_ranges_from_the_fermi_level": {"−1.5 to 0 eV": 0.29, "−0.3 to 0 eV": 0.33, "0 to 0.3 eV": 0.42, "0 to 1.5 eV": 0.53}, "shares_at_the_fermi_level_percent": {"Zr 4d": 86, "N 2p": 4, "P 3p": 3, "S 3p": 3, "the rest": 4}, "states_at_the_fermi_level_per_eV_per_atom_of_its_element": {"Zr 4d": 0.68, "P 3p": 0.093, "N 2p": 0.069, "S 3p": 0.081}}, "structure": {"cell": {"a": 3.411, "c": 11.958}, "sites": [["Zr", "2g", 0, 0, 0.3488], ["Zr", "2h", "1/3", "2/3", 0.1489], ["P", "1a", 0, 0, 0], ["N", "2i", "2/3", "1/3", 0.2499], ["S", "1d", "1/3", "2/3", 0.5]], "relaxed_in": "r²SCAN", "starting_structure": "a calculated one from the Open Quantum Materials Database"}, "ground_state": {"method": "r²SCAN", "program": "our DFT code", "energy_above_hull_meV_per_atom": 96, "magnetic_order": "none"}, "notes_on_the_results": {"notes": ["Within 1.5 eV of the Fermi level the density of states, per eV and atom and averaged over about 0.1 eV, is highest (0.77) at +1.25 eV. Within 1.5 eV of the Fermi level it is lowest (0.12) at −0.55 eV."]}, "run_times": {"this_property": ["Our DFT code, r²SCAN single point with density of states (8 atoms, 432 k-points, 2,904-point k-mesh for the density of states): 53 s on 4 vCPUs (Intel Xeon)."]}}